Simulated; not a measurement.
{"compound": "La(thd)3(bipy)", "formula": "C43H65LaN2O6", "g_per_mol": 844.9, "ligands_with_charges_guessed_from_their_bond_lengths": {"thd": "CC(C)(C)C(=O)C=C([O-])C(C)(C)C, bound by 2 O in the start", "bipy": "c1ccnc(c1)-c1ccccn1, bound by 2 N in the start"}, "crystal": "This packing is hypothetical. The start is the measured structure of Dy(thd)3(bipy) (at 100 K, Qian et al., 2015, doi:10.1039/C5SC01245G; COD 1519646), with its Dy replaced by La. A real crystal of the compound, if there is one, may pack or join in another way, which would probably make it less volatile. As it's used here, it's in P-1 and is made of molecules, with 2 C43H65LaN2O6 in a primitive cell.", "method": "Plane-wave PAW DFT in VASP 6.6.1, at 520 eV, without spin–orbit coupling. rev-vdW-DF2 relaxed the crystal, with its cell and in its starting symmetry unless a mode at Γ proved clearly unstable, and the free molecule. r²SCAN-D4, r²SCAN+rVV10 and, in all but the dearest crystals, PBE0-D4 are single points on those structures. The compound is taken to stay this crystal and to evaporate whole: melting, other crystal forms, the loss of a ligand and decomposition weren't calculated, so a value doesn't show that it can be sublimed. Each molecule is in a cube that keeps it over 9 Å from its images, with a dipole correction. The crystal's k-mesh is 2×2×1 for its energies, in a primitive cell of 10.8×12.6×17.4 Å, and repeats over at least 10.5 Å for its relaxation. PBE0's exact exchange is cut off at 7 Å in both phases. No larger or smaller molecule was tried in the vapour. Every method shares rev-vdW-DF2's harmonic vibrations. The crystal has no thermal expansion or disorder, which overstates the entropy of sublimation and the pressure. The gas is ideal, with one conformer and any mirror image. Above its melting point the real pressure is the liquid's, which is lower. The vibrations come from finite differences, of 0.007 Å in the gas and 0.015 Å in the crystal, in a cell of 234 atoms at one k-point, with Phonopy and no dipole–dipole correction. Imaginary modes count as real, and none as under 8 cm⁻¹. By our own approximation, each group that can turn has a weak further spring, so that its entropy tends to a free rotor's and doesn't grow without limit.", "known_errors": ["In a check against measurements, rev-vdW-DF2 met our marks for enthalpies and temperatures, but missed our mark for changes between like compounds. They're mostly halides, carbonyls, cyclopentadienyls and β-diketonates, with no amide or alkoxide. Some vibrations, single points and gases' shapes were redone after its first scores.", "On 69 measured crystals the enthalpy's mean error was 13% in rev-vdW-DF2, 13% in r²SCAN-D4, 19% in r²SCAN+rVV10 and 11% in PBE0-D4, with biases of +8%, +3%, +17% and +3%. Part of that is the measurements', as two of one compound differ by 13% on average, in the 39 that have several. In rev-vdW-DF2 the change between 92 like pairs was off by 14 kJ/mol (81% of its mean size), with the right sign in 40 of the 53 changes of 10 kJ/mol or more.", "On 29, the kelvins at which a measured pressure is reached were off by 8%, 12%, 8% and 12%, in that order of methods, and the pressures by a mean 1.0, 1.6, 1.0 and 1.7 powers of ten. For the 16 metal-organics, hypothetical packings included, log10 of the calculated pressure over the measured one averaged +1.2, +1.9, +0.1 and +2.4, and 9 M(acac)3's entropies of sublimation were 12 to 20% too high, which r²SCAN+rVV10's high enthalpies offset.", "Hypothetical packings were off by 24% in 25 enthalpies and 15% in 6 temperatures, in rev-vdW-DF2. The worst temperature, ZrBr4's, was off by -44%.", "A second DFT program, our DFT code, repeated 44 early crystals' static energies on the same structures. It differed by a mean 1.5% in r²SCAN+rVV10, but was always lower in rev-vdW-DF2: by 4 to 7% for compounds with carbon, and by up to 18% for halides.", "In small crystals, 680 eV (six tested) or finer grids (five) moved the static energies by 0.6% at most. Another 3 Å on the least vacuum and the mesh's least repeat (eleven) moved them by up to 0.3%, or 2% in SbI3. A larger cell for the vibrations moved six crystals' entropies by up to 1.6%, and their lowest optical modes by up to 7%, but in 39 whose first cell had forces of over 0.04 eV/Å it moved the entropy by up to 6%, and in 17 of those a low mode by 10 to 58%. ", "For a random 30 early molecules of over 35 atoms, a longer search of the gas's shapes, from another seed, gained at most 0.6 kJ/mol (0.3% of the static energy). "], "spin": {"net_unpaired_electrons": "0", "about": "No other spin of the crystal's own molecule was calculated."}, "sublimation": [{"change": "La(thd)3(bipy), crystal → La(thd)3(bipy), gas", "static_energy_kJ_per_mol": {"rev-vdW-DF2": 216.4, "r²SCAN-D4": 192.0, "r²SCAN+rVV10": 225.1, "PBE0-D4": 185.4, "range": "39.7 kJ/mol, 19% of their mean size"}, "enthalpy_at_298_K_kJ_per_mol": {"rev-vdW-DF2": 212.1, "r²SCAN-D4": 187.6, "r²SCAN+rVV10": 220.7, "PBE0-D4": 181.1, "range": "39.6 kJ/mol, 20% of their mean size"}, "entropy_at_298_K_and_1_bar_J_per_mol_K": 364, "zero_point_change_kJ_per_mol": -6.0}], "vapour_pressure_over_the_crystal": {"°C": [25, 175, 225, 275], "log10_Pa": {"r²SCAN-D4": [-8.8, 2.1, 4.3, 6.0], "r²SCAN+rVV10": [-14.6, -1.8, 2.9], "PBE0-D4": [-7.7, 2.9, 4.9, 6.6]}, "K_at_which_it_is_133_Pa_(1_Torr)": {"rev-vdW-DF2": 508, "r²SCAN-D4": 449, "r²SCAN+rVV10": 529, "PBE0-D4": 433, "range": "96 K, 20% of their mean size"}}, "parts_of_the_first_static_energy_kJ_per_mol": {"parting_the_rigid_molecules_in_rev-vdW-DF2": 234.3, "their_relaxing_in_the_gas_in_rev-vdW-DF2": -17.9, "the_D4_term_of_r²SCAN-D4": 140.8, "the_D4_term_of_PBE0-D4": 225.9}, "in_rev-vdW-DF2": {"mean_bonds_Å": {"relaxed_crystal": {"La–O": 2.457, "La–N": 2.737}, "gas": {"La–O": 2.446, "La–N": 2.745}}, "crystal": {"density_g_per_cm3": 1.299, "short_contacts_between_molecules_Å": {"H···H": 2.04, "C···H": 2.75, "O···H": 2.53, "La···C": 4.26}, "lowest_optical_modes_at_Γ_cm-1": "27 28 29 29 34 37 40 42 43 44 45 45", "space_group": "P-1", "hall_symbol": "-P 1", "cell_Å_and_degrees": [10.82, 12.581, 17.354, 75.852, 86.498, 70.647], "fractional_sites": "La 0.8944 0.5433 0.2381; O 0.7638 0.4154 0.2855; O 0.0363 0.3464 0.2976; O 0.7541 0.6653 0.3173; O 0.0259 0.5898 0.3293; O 0.9206 0.7270 0.1591; O 0.7048 0.6551 0.1445; N 0.9254 0.4225 0.1224; N 0.1192 0.4950 0.1538; C 0.9431 0.2910 0.0119; C 0.3638 0.4389 0.0844; C 0.8292 0.3226 0.0549; C 0.3359 0.5083 0.1389; C 0.0487 0.3245 0.0256; C 0.2675 0.3988 0.0646; C 0.9076 0.2214 0.3228; C 0.8790 0.7158 0.4013; C 0.6988 0.8491 0.1329; C 0.8246 0.3897 0.1088; C 0.2121 0.5340 0.1722; C 0.0374 0.3895 0.0823; C 0.1451 0.4285 0.1006; C 0.7831 0.3066 0.3126; C 0.0275 0.2448 0.3127; C 0.7608 0.7172 0.3712; C 0.0053 0.6515 0.3802; C 0.8343 0.8275 0.1448; C 0.6408 0.7639 0.1338; C 0.6839 0.1485 0.3816; C 0.5621 0.3590 0.3729; C 0.5964 0.2836 0.2499; C 0.2730 0.1882 0.3058; C 0.1564 0.0702 0.2617; C 0.1680 0.0659 0.4072; C 0.5470 0.6987 0.4214; C 0.5585 0.8866 0.3337; C 0.6368 0.8266 0.4751; C 0.2523 0.5840 0.3895; C 0.1197 0.5924 0.5128; C 0.1233 0.7770 0.4160; C 0.8165 0.9936 0.2058; C 0.8467 0.0154 0.0584; C 0.0314 0.8893 0.1549; C 0.4157 0.9275 0.1075; C 0.4674 0.7527 0.0508; C 0.4385 0.7331 0.1975; C 0.6583 0.2722 0.3305; C 0.1569 0.1421 0.3219; C 0.6273 0.7823 0.4018; C 0.1252 0.6518 0.4241; C 0.8826 0.9312 0.1406; C 0.4909 0.7971 0.1220; H 0.9502 0.2434 0.9661; H 0.4601 0.4160 0.0573; H 0.7443 0.2980 0.0460; H 0.4083 0.5418 0.1561; H 0.1366 0.3022 0.9903; H 0.2870 0.3463 0.0208; H 0.9130 0.1309 0.3417; H 0.8738 0.7623 0.4473; H 0.6351 0.9390 0.1222; H 0.7366 0.4197 0.1427; H 0.1854 0.5870 0.2160; H 0.5899 0.1322 0.3946; H 0.7329 0.1359 0.4386; H 0.7448 0.0823 0.3512; H 0.5407 0.4484 0.3369; H 0.6029 0.3544 0.4308; H 0.4698 0.3392 0.3836; H 0.5032 0.2651 0.2590; H 0.6620 0.2232 0.2169; H 0.5756 0.3727 0.2135; H 0.3658 0.1153 0.3145; H 0.2734 0.2440 0.3456; H 0.2684 0.2406 0.2443; H 0.1463 0.1238 0.2002; H 0.0755 0.0340 0.2720; H 0.2491 0.9972 0.2668; H 0.2636 0.9960 0.4168; H 0.0907 0.0253 0.4190; H 0.1603 0.1177 0.4511; H 0.5928 0.6245 0.4712; H 0.5399 0.6646 0.3698; H 0.4476 0.7445 0.4387; H 0.4549 0.9243 0.3482; H 0.5632 0.8598 0.2776; H 0.6048 0.9545 0.3250; H 0.6877 0.8915 0.4623; H 0.6883 0.7554 0.5251; H 0.5374 0.8691 0.4944; H 0.2542 0.4954 0.3912; H 0.3373 0.5786 0.4240; H 0.2635 0.6266 0.3272; H 0.0319 0.6396 0.5414; H 0.2065 0.5882 0.5452; H 0.1194 0.5030 0.5197; H 0.0360 0.8285 0.4428; H 0.1258 0.8221 0.3531; H 0.2102 0.7758 0.4468; H 0.7091 0.0284 0.1978; H 0.8526 0.0665 0.2043; H 0.8395 0.9336 0.2652; H 0.7399 0.0539 0.0491; H 0.8877 0.0861 0.0532; H 0.8864 0.9713 0.0102; H 0.0636 0.9644 0.1529; H 0.0855 0.8447 0.1098; H 0.0592 0.8283 0.2134; H 0.4451 0.9776 0.0523; H 0.4293 0.9630 0.1573; H 0.3099 0.9426 0.1017; H 0.5222 0.6594 0.0601; H 0.4991 0.7993 0.9948; H 0.3622 0.7659 0.0446; H 0.3354 0.7420 0.1876; H 0.4422 0.7697 0.2485; H 0.4976 0.6405 0.2136"}, "gas": {"La(thd)3(bipy)": {"search": "The learned potential OrbMol-v2 relaxed 40 shaken starts, with any groups turned, and no other isomer tried. DFT relaxed the shape that it has in the crystal's start, and the potential's lowest. The second ended lower, by 3.1 kJ/mol.", "ligand_atoms_at_bonding_distance": "La has 2 N and 6 O", "dipole_D": 6.49, "symmetry_within_0.3_Å": {"symmetry_number": 1, "is_chiral": true}, "lowest_modes_cm-1": "8 14 16 16 20 21 24 26 26 28 33 35", "structure_Å": "La 0.090 -0.017 0.051; O -0.798 -1.609 -1.565; O -1.541 -1.559 1.121; O -0.594 1.635 -1.586; O -1.439 1.596 1.064; O 1.732 1.706 0.632; O 2.036 -0.194 -1.400; N 1.344 -2.336 0.866; N 0.832 -0.400 2.651; C 1.810 -4.988 1.561; C 1.202 -0.697 5.390; C 1.781 -4.606 0.222; C 0.829 0.536 4.860; C 1.615 -4.023 2.546; C 1.392 -1.775 4.530; C -2.167 -3.209 -0.472; C -2.095 3.178 -0.586; C 3.026 1.969 -1.345; C 1.540 -3.265 -0.076; C 0.660 0.636 3.480; C 1.391 -2.692 2.167; C 1.195 -1.598 3.153; C -1.544 -2.650 -1.601; C -2.139 -2.642 0.825; C -1.327 2.678 -1.659; C -2.131 2.611 0.703; C 2.516 2.400 -0.102; C 2.785 0.704 -1.920; C -2.637 -4.495 -3.036; C -2.284 -2.174 -3.922; C -0.314 -3.679 -3.503; C -2.659 -2.634 3.292; C -2.426 -4.815 2.084; C -4.413 -3.327 1.641; C -2.290 4.560 -3.139; C -1.678 2.323 -4.095; C 0.120 3.880 -3.276; C -2.195 3.526 3.024; C -4.053 2.065 2.168; C -3.836 4.433 1.365; C 1.569 4.531 0.753; C 3.768 4.632 -0.445; C 3.625 3.537 1.807; C 4.363 1.368 -3.854; C 4.184 -1.006 -3.072; C 2.248 0.082 -4.255; C -1.714 -3.273 -3.002; C -2.906 -3.357 1.962; C -1.319 3.380 -3.033; C -3.059 3.184 1.795; C 2.887 3.781 0.477; C 3.415 0.313 -3.273; H 1.978 -6.030 1.840; H 1.351 -0.820 6.464; H 1.932 -5.329 -0.582; H 0.674 1.408 5.497; H 1.626 -4.312 3.597; H 1.703 -2.740 4.931; H -2.754 -4.114 -0.608; H -2.707 4.053 -0.770; H 3.681 2.647 -1.881; H 1.493 -2.908 -1.109; H 0.374 1.578 3.005; H -2.714 -4.869 -4.070; H -3.654 -4.246 -2.694; H -2.251 -5.317 -2.413; H -1.635 -1.287 -3.910; H -3.290 -1.870 -3.591; H -2.360 -2.549 -4.955; H 0.369 -2.817 -3.481; H -0.375 -4.054 -4.538; H 0.110 -4.482 -2.876; H -2.979 -1.583 3.240; H -1.590 -2.639 3.557; H -3.220 -3.136 4.096; H -2.942 -5.310 2.923; H -1.341 -4.856 2.276; H -2.630 -5.395 1.172; H -4.981 -3.799 2.460; H -4.642 -3.865 0.710; H -4.768 -2.289 1.532; H -2.045 5.358 -2.420; H -3.332 4.247 -2.970; H -2.230 4.995 -4.150; H -1.618 2.766 -5.103; H -2.704 1.948 -3.946; H -0.990 1.469 -4.038; H 0.841 3.058 -3.160; H 0.387 4.674 -2.559; H 0.208 4.295 -4.294; H -1.669 2.631 3.383; H -2.832 3.909 3.838; H -1.447 4.299 2.779; H -4.699 1.813 1.311; H -4.698 2.393 2.999; H -3.512 1.157 2.471; H -4.471 4.775 2.198; H -4.496 4.228 0.508; H -3.161 5.261 1.095; H 1.014 4.716 -0.182; H 1.779 5.504 1.227; H 0.920 3.942 1.416; H 3.275 4.829 -1.410; H 3.969 5.604 0.033; H 4.739 4.151 -0.642; H 3.847 4.498 2.300; H 4.578 3.010 1.639; H 3.007 2.927 2.482; H 5.213 1.567 -3.183; H 3.844 2.320 -4.050; H 4.770 1.008 -4.813; H 3.521 -1.779 -2.661; H 5.028 -0.869 -2.377; H 4.586 -1.359 -4.036; H 1.694 1.018 -4.436; H 1.543 -0.657 -3.849; H 2.634 -0.282 -5.222"}}}, "doubts": ["Some of these results are doubtful; see the notes after them."], "notes_on_the_results": {"doubts": ["Free La(thd)3(bipy) has 2 modes under 15 cm⁻¹ in size. Unless it's only a group's turning, such a mode swings too far in the harmonic model, and each may overstate the pressure two to four times."]}, "run_times": ["r²SCAN single point on a molecule, to choose its spin, in VASP (117 atoms): 259 s on 32 vCPUs (AMD EPYC).", "rev-vdW-DF2 relaxation of a crystal and its cell in VASP (234 atoms): 3,068 s on 32 vCPUs (Intel Xeon).", "rev-vdW-DF2 force constants of a crystal by finite differences in VASP, 19 runs (234 atoms): 2,382 to 3,983 s each on 32 vCPUs (AMD EPYC, Intel Xeon).", "phonons and free energies from the force constants, in Phonopy (234 atoms): 11 s on 4 vCPUs (Intel Xeon).", "single points on a crystal, up to r²SCAN+rVV10, in VASP (234 atoms): 1,302 s on 32 vCPUs (AMD EPYC).", "single points on a crystal, up to PBE0, in VASP (234 atoms): 9,853 s on 32 vCPUs (Intel Xeon).", "rev-vdW-DF2 single point on a molecule in its crystal's shape, in VASP (117 atoms): 298 s on 32 vCPUs (AMD EPYC).", "a search of a molecule's shapes, with the learned potential OrbMol-v2 (117 atoms): 996 s on 8 vCPUs (AMD EPYC).", "rev-vdW-DF2 relaxation of a molecule in VASP, 2 runs (117 atoms): 4,043 to 11,085 s each on 32 vCPUs (AMD EPYC).", "rev-vdW-DF2 force constants of a molecule by finite differences in VASP, 51 runs (117 atoms): 1,618 to 6,223 s each on 32 vCPUs (AMD EPYC, Intel Xeon).", "single points on a molecule, up to r²SCAN+rVV10, in VASP (117 atoms): 1,516 s on 32 vCPUs (AMD EPYC).", "single points on a molecule, up to PBE0, in VASP (117 atoms): 4,251 s on 32 vCPUs (AMD EPYC)."]}